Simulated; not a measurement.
{"formula": "HfTaMoRh", "space_group": "F-43m", "property": "relaxed structure and formation energy", "method": {"name": "r²SCAN", "program": "dft", "known_error": "On alloys and other crystals with few anions or none in our tests, it missed measured formation enthalpies by 0.05 eV per atom and volumes by 1.5% on average. Its competing phases and elements may have used any of our builds. Put on one zero, their energies agreed within 0.13 meV per atom in nine of ten, but about one magnetic run in fifty ended in another state."}, "notes": ["A learned potential took the relaxation's first steps, and DFT finished it. No distortion of lower symmetry was looked for, except any that an order of spins or orbitals brings, so the crystal may be unstable against one.", "The values with spin–orbit coupling rest on a further run, with no atom moved. All the others leave it out.", "The hull is built from a list of measured and predicted phases of these elements, in the same method. Most of those were relaxed by a learned potential and then loosely by DFT, which in a few left the potential's cell as it was.", "In our tests the cohesive energies of 22 transition metals missed by 0.4 eV per atom on average, and a compound carries its elements' errors in proportion.", "The states at the Fermi level are averaged over about 0.1 eV.", "Our list of phases has no other structure of this formula, so none was compared."], "structure": {"cell": {"a": 6.447}, "sites": [["Hf", "4a", 0, 0, 0], ["Ta", "4b", 0.5, 0.5, 0.5], ["Mo", "4c", 0.25, 0.25, 0.25], ["Rh", "4d", 0.75, 0.75, 0.75]], "relaxed_in": "r²SCAN", "before_relaxation": {"source": "a calculated one from the Alexandria database", "space_group": "F-43m", "cell": {"a": 6.483}, "sites": [["Hf", "4a", 0, 0, 0], ["Ta", "4b", 0.5, 0.5, 0.5], ["Mo", "4c", 0.25, 0.25, 0.25], ["Rh", "4d", 0.75, 0.75, 0.75]]}}, "values": {"formation_energy_eV_per_atom": -0.487, "energy_above_hull_meV_per_atom": 85, "cohesive_energy_eV_per_atom": 6.83, "band_gap_eV": 0.0, "states_at_fermi_level_per_eV_per_atom": 0.38, "unenhanced_sommerfeld_coefficient_mJ_per_K2_per_mol_of_atoms": 0.9, "density_g_per_cm3": 13.84, "volume_Å3_per_atom": 16.75, "magnetic_order": "none", "formation_energy_with_spin_orbit_eV_per_atom": -0.494, "band_gap_with_spin_orbit_eV": 0.0, "states_at_fermi_level_with_spin_orbit_per_eV_per_atom": 0.35, "dimensions_of_bonding": 3, "is_polar": false, "nearest_neighbours_Å": {"Hf–Rh": 2.79, "Ta–Mo": 2.79}, "neighbours": {"Hf": "4 Rh at 2.79 Å, 4 Mo at 2.79 Å and 6 Ta at 3.22 Å", "Ta": "4 Mo at 2.79 Å, 4 Rh at 2.79 Å and 6 Hf at 3.22 Å", "Mo": "4 Ta at 2.79 Å, 4 Hf at 2.79 Å and 6 Rh at 3.22 Å", "Rh": "4 Hf at 2.79 Å, 4 Ta at 2.79 Å and 6 Mo at 3.22 Å"}, "lowest_mixture_of_other_formulas": [{"formula": "HfRh", "space_group": "Cmcm", "share_of_atoms": 0.5, "formation_energy_eV_per_atom": -0.946, "structure_is_by_analogy": true}, {"formula": "TaMo", "space_group": "Pm-3m", "share_of_atoms": 0.5, "formation_energy_eV_per_atom": -0.199, "structure_is_from": "OQMD"}], "energy_above_that_mixture_meV_per_atom": 85}, "notes_on_the_results": {"notes": ["The formation energy is relative to hcp Hf, bcc Ta, bcc Mo and fcc Rh.", "No lower state came from starting with parallel spins."]}, "run_times": {"relaxation_and_ground_state": ["The learned potential PET-MAD, first guess at the structure, which DFT may not use (4 atoms): 12 s on 4 vCPUs (AMD EPYC).", "r²SCAN single point, 4 runs (4 atoms): from 4 s (8×8×8 k-mesh, light settings) to 7 s (8×8×8 k-mesh, spin-polarised, light settings) on 4 vCPUs (AMD EPYC), summing to 22 s.", "r²SCAN relaxation, 2 runs (4 atoms, 4 steps): 6 s (8×8×8 k-mesh) and 14 s (15×15×15 k-mesh) on 4 vCPUs (AMD EPYC).", "r²SCAN single point with band energies (4 atoms, 9×9×9 k-mesh, bands at 132 k-points): 9 s on 4 vCPUs (AMD EPYC).", "r²SCAN single point with density of states (4 atoms, 13×13×13 k-mesh): 9 s on 4 vCPUs (AMD EPYC).", "r²SCAN+SOC single point with density of states (4 atoms, 13×13×13 k-mesh): 15 s on 16 vCPUs (Intel Xeon).", "Together these used 8.8 vCPU-minutes."]}}